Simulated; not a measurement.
{"material": "amorphous SiO₂/largely crystalline HfO₂ with an oxide layer of 50% Ge and 50% Tl", "family": "dipole layers between amorphous silica and largely crystalline hafnia", "design": {"dopant": "Tl", "codopant": "Ge", "share": 50}, "added_cations_1e14_per_cm2": {"Ge": 3.63, "Tl": 3.63}, "method": "Learned potentials made this structure. NEP89 quenched the two films, and PET-MAD relaxed them, and then, with every mass set to 25 u, melted the middle of the stack at 5000 K, held it at 3200 K for 4.5 ps, cooled it to 1400 K in 9 ps and then to 100 K, and relaxed it. r²SCAN at 500 eV (PAW, Γ point, dipole correction) then relaxed it for up to 12 steps, towards 0.12 eV/Å. Atoms tagged 0 stayed where the potentials put them, and those tagged 2 moved as one body. The undoped stacks' and crystalline oxides' values were calculated beforehand in the DFT code, with the same PAW files. A threshold shift is the vacuum step of a blank, which is the same stack with a layer of HfO₂, less this stack's.", "check_against_measurements": "This method missed its check: for six elements, differences between mean shifts were 0.32 V off, where 0.25 was allowed and predicting no change gives 0.44. That supports a large change's direction, and not its size. The other quantities are unchecked. No measured shift was compared for Ge. No measured shift was compared for Tl.", "limits": "There is no silicon channel, gate metal or fixed charge, and the layer was put at the interface by hand. The potentials have no explicit long-range electrostatics. PET-MAD's energies favour large dipoles more than r²SCAN's do, so it probably exaggerates differences between layers. The slab's free faces can set its gap. The melt's height is fixed by an assumed volume for each oxide, which the added thickness mostly repeats.", "note": "This is one small glass. Its step scatters from glass to glass by 0.6 to 1.2 V, depending on the layer, so only the mean of many is a prediction. A state's shares are as the DFT code divides it among the atoms, and another division would give other shares.", "zero_of_the_shifts": "The blank only adds HfO₂ to HfO₂, which should shift nothing, yet its vacuum step lies 0.26 ± 0.05 V from that of the stack with no layer, for an unknown cause. So the zero of these shifts is unsure by about that much, and those from the blank were mostly more negative than the measured ones.", "threshold_shift_of_all_cells_V": {"mean": -0.809, "standard_error": 0.084, "cells": 128, "mean_from_the_stack_with_no_layer": -0.544}, "r2SCAN": {"vacuum_step_hafnia_less_silica_eV": -0.203, "slab_gap_eV": 3.475, "highest_filled_state_shares": {"O": 0.96, "Si": 0.0, "Hf": 0.04, "Tl": 0.0, "Ge": 0.0}, "lowest_empty_state_shares": {"O": 0.33, "Si": 0.01, "Hf": 0.04, "Tl": 0.59, "Ge": 0.02}, "threshold_shift_V": -1.192, "largest_force_left_eV_per_angstrom": 0.11, "dopants": {"Ge": {"effective_coordination_number": 4.12, "oxygen_bond_angstrom": 1.767, "share_of_its_oxygens_on_Si": 0.31, "share_of_its_oxygens_on_Hf": 0.62}, "Tl": {"effective_coordination_number": 4.68, "oxygen_bond_angstrom": 2.779, "share_of_its_oxygens_on_Si": 0.36, "share_of_its_oxygens_on_Hf": 0.71}}, "Si_O_Si_bridges": 44, "oxygens_on_one_Si": 8, "O_O_bonds": 0}, "structure_from_the_learned_potentials": {"cell_angstrom": [10.5, 10.5, 29.0], "elements": "O O Si O Si O O O O O Si Si O O O O O O O Si O O Si O O O O O Si O O O O Si O Si O Si O O Si O O O Si O O O Si O Si Si Si Si Si O O O O O O O O O Si Si Si Si O Si O Si O O O Hf O O O O O O O Hf Hf O O O O O Hf Hf O O O O O O Hf Hf O O Hf O Hf O O Hf Hf O Hf Hf O O Hf O Hf O O Hf O O O O O O Hf O Hf O O Hf O O O Hf O Hf Hf O O Hf Hf O O O Tl O O O Ge Tl O O Tl Tl Ge Ge O O O Ge", "tags": "111011001000011111000100110010101011101010011011010000000011000001111111212212121112222111212211112111111221122112221222212122221122111211222112111111111111111111", "positions_angstrom": [[2.307, 4.128, 11.997], [10.456, 3.988, 9.468], [2.217, 0.508, 9.448], [2.556, 7.418, 8.634], [0.823, 4.322, 12.642], [6.963, 9.625, 15.855], [2.048, 0.667, 7.807], [3.734, 3.728, 5.874], [1.414, 9.628, 9.744], [0.396, 8.59, 7.59], [4.088, 7.032, 8.284], [5.14, 9.681, 6.755], [4.251, 5.845, 7.196], [2.976, 10.31, 12.837], [4.781, 8.753, 11.847], [4.322, 5.394, 16.617], [0.412, 7.291, 10.037], [2.579, 6.622, 11.421], [7.866, 5.01, 7.485], [4.957, 4.532, 6.558], [5.914, 10.472, 7.956], [8.254, 10.469, 9.079], [1.022, 4.642, 8.447], [4.654, 8.32, 7.494], [7.08, 1.785, 10.724], [6.602, 8.849, 10.151], [7.579, 8.41, 7.785], [7.849, 2.363, 8.224], [0.354, 3.158, 15.448], [9.134, 9.117, 5.713], [7.939, 0.889, 13.095], [1.551, 3.405, 7.536], [6.909, 4.533, 9.794], [1.189, 8.236, 8.938], [7.342, 8.584, 12.724], [1.002, 7.067, 11.547], [6.416, 6.533, 11.545], [7.139, 3.821, 8.304], [4.526, 4.711, 11.014], [9.204, 5.132, 5.342], [2.97, 5.128, 10.897], [6.347, 9.361, 5.679], [3.873, 10.435, 6.082], [2.313, 4.964, 9.424], [6.291, 8.183, 11.585], [7.524, 7.031, 5.598], [6.428, 3.052, 13.074], [1.628, 1.876, 10.125], [2.306, 0.413, 6.224], [3.644, 0.24, 10.251], [7.704, 5.474, 5.936], [7.001, 9.549, 8.78], [0.225, 5.644, 5.729], [2.143, 3.384, 5.994], [7.676, 8.526, 6.16], [5.615, 3.677, 7.775], [6.231, 4.824, 5.53], [2.024, 1.841, 5.49], [5.049, 6.62, 9.477], [9.617, 1.611, 10.148], [0.423, 7.21, 5.273], [0.58, 5.734, 7.323], [1.295, 9.807, 5.558], [1.266, 4.502, 5.165], [0.193, 8.676, 5.998], [5.804, 5.536, 10.423], [0.241, 2.671, 10.41], [8.154, 1.472, 9.568], [0.255, 5.796, 12.264], [6.709, 1.677, 12.32], [5.335, 0.773, 12.308], [4.18, 10.272, 11.751], [9.141, 6.9, 22.001], [1.615, 2.271, 15.988], [7.391, 9.653, 23.774], [5.644, 8.364, 23.394], [3.791, 0.587, 20.201], [2.145, 4.38, 21.811], [2.077, 4.922, 18.398], [3.895, 1.97, 23.833], [9.389, 9.781, 14.922], [8.647, 0.762, 17.835], [3.536, 8.359, 19.434], [9.147, 3.121, 23.399], [0.392, 0.536, 22.3], [5.649, 4.372, 21.814], [0.397, 1.97, 23.828], [1.544, 9.131, 15.033], [9.366, 7.246, 15.261], [5.763, 0.322, 18.059], [9.142, 8.365, 23.393], [7.425, 4.785, 18.737], [3.888, 9.654, 23.768], [7.392, 7.212, 23.821], [0.717, 8.36, 19.833], [0.312, 5.9, 20.097], [3.793, 5.897, 20.084], [8.89, 3.45, 19.15], [7.393, 5.781, 22.294], [9.212, 7.494, 19.634], [7.314, 8.555, 19.578], [10.278, 4.186, 16.515], [5.51, 7.538, 19.667], [0.624, 2.518, 18.591], [0.116, 8.318, 16.29], [3.89, 7.214, 23.82], [3.893, 4.41, 23.766], [0.078, 4.525, 18.447], [7.786, 8.332, 14.628], [0.388, 9.656, 23.765], [3.891, 5.783, 22.294], [4.068, 4.524, 18.43], [0.408, 0.568, 13.036], [7.397, 1.968, 23.835], [3.893, 0.536, 22.306], [0.394, 4.411, 23.762], [5.5, 1.47, 19.58], [5.647, 9.623, 21.816], [2.144, 6.903, 21.996], [5.647, 3.118, 23.401], [2.146, 1.65, 22.012], [0.4, 0.501, 20.197], [5.642, 6.897, 22.004], [9.274, 8.627, 17.85], [2.14, 9.626, 21.811], [9.145, 4.375, 21.811], [2.146, 3.122, 23.397], [5.646, 1.647, 22.019], [2.103, 9.9, 19.731], [7.391, 1.0, 20.193], [9.144, 1.651, 22.015], [7.394, 0.533, 22.308], [9.091, 5.979, 18.287], [0.822, 8.368, 12.44], [5.848, 3.33, 18.927], [2.142, 8.366, 23.39], [7.076, 4.994, 16.751], [7.4, 9.649, 17.785], [0.392, 5.785, 22.289], [7.397, 4.409, 23.769], [9.137, 9.626, 21.814], [9.293, 1.507, 19.502], [2.025, 6.838, 19.334], [0.393, 7.215, 23.816], [0.917, 4.046, 14.205], [3.55, 2.541, 18.106], [4.232, 3.539, 14.061], [6.334, 6.954, 15.026], [1.35, 7.319, 17.471], [7.498, 6.16, 20.231], [9.439, 0.734, 13.972], [7.986, 4.901, 13.883], [9.607, 2.215, 14.932], [5.807, 7.917, 17.565], [7.022, 2.132, 16.107], [4.119, 9.54, 16.142], [5.859, 6.319, 16.601], [1.445, 9.688, 13.397], [10.448, 3.177, 11.93], [5.666, 5.835, 18.654], [2.031, 0.143, 17.845], [1.989, 1.874, 17.677]]}, "structure_after_r2SCAN": {"cell_angstrom": [10.5, 10.5, 29.0], "elements": "O O Si O Si O O O O O Si Si O O O O O O O Si O O Si O O O O O Si O O O O Si O Si O Si O O Si O O O Si O O O Si O Si Si Si Si Si O O O O O O O O O Si Si Si Si O Si O Si O O O Hf O O O O O O O Hf Hf O O O O O Hf Hf O O O O O O Hf Hf O O Hf O Hf O O Hf Hf O Hf Hf O O Hf O Hf O O Hf O O O O O O Hf O Hf O O Hf O O O Hf O Hf Hf O O Hf Hf O O O Tl O O O Ge Tl O O Tl Tl Ge Ge O O O Ge", "tags": "111011001000011111000100110010101011101010011011010000000011000001111111212212121112222111212211112111111221122112221222212122221122111211222112111111111111111111", "positions_angstrom": [[2.269, 4.242, 12.099], [10.403, 3.995, 9.423], [2.145, 0.53, 9.446], [2.556, 7.418, 8.634], [0.745, 4.426, 12.655], [6.531, 9.992, 15.833], [2.048, 0.667, 7.807], [3.734, 3.728, 5.874], [1.388, 9.628, 9.74], [0.396, 8.59, 7.59], [4.088, 7.032, 8.284], [5.14, 9.681, 6.755], [4.251, 5.845, 7.196], [2.799, 10.298, 12.827], [4.631, 8.772, 11.754], [3.777, 5.666, 16.518], [0.369, 7.298, 9.989], [2.511, 6.694, 11.409], [7.866, 5.01, 7.485], [4.957, 4.532, 6.558], [5.914, 10.472, 7.956], [8.254, 10.474, 9.087], [1.022, 4.642, 8.447], [4.654, 8.32, 7.494], [6.83, 1.712, 10.618], [6.55, 8.854, 10.129], [7.579, 8.41, 7.785], [7.849, 2.363, 8.224], [0.013, 3.395, 15.413], [9.134, 9.117, 5.713], [7.774, 0.969, 12.979], [1.551, 3.405, 7.536], [6.886, 4.54, 9.798], [1.189, 8.236, 8.938], [7.126, 8.713, 12.729], [0.925, 7.122, 11.514], [6.349, 6.579, 11.554], [7.139, 3.821, 8.304], [4.472, 4.756, 11.021], [9.204, 5.132, 5.342], [2.92, 5.187, 10.941], [6.347, 9.361, 5.679], [3.873, 10.435, 6.082], [2.271, 4.959, 9.468], [6.16, 8.222, 11.557], [7.524, 7.031, 5.598], [6.237, 3.136, 12.909], [1.473, 1.865, 10.094], [2.306, 0.413, 6.224], [3.555, 0.321, 10.267], [7.704, 5.474, 5.936], [7.001, 9.549, 8.78], [0.225, 5.644, 5.729], [2.143, 3.384, 5.994], [7.676, 8.526, 6.16], [5.615, 3.677, 7.775], [6.231, 4.824, 5.53], [2.024, 1.841, 5.49], [5.058, 6.614, 9.459], [9.417, 1.721, 10.304], [0.423, 7.21, 5.273], [0.58, 5.734, 7.323], [1.295, 9.807, 5.558], [1.266, 4.502, 5.165], [0.193, 8.676, 5.998], [5.78, 5.54, 10.444], [0.128, 2.71, 10.421], [8.037, 1.469, 9.586], [0.162, 5.866, 12.206], [6.514, 1.728, 12.238], [5.16, 0.787, 12.36], [4.029, 10.291, 11.761], [8.52, 7.142, 21.948], [1.224, 2.536, 16.06], [6.77, 9.895, 23.722], [5.022, 8.606, 23.342], [3.178, 0.82, 20.148], [1.524, 4.622, 21.759], [1.516, 5.17, 18.361], [3.274, 2.212, 23.781], [9.036, 10.054, 14.999], [8.11, 1.033, 17.841], [2.948, 8.584, 19.449], [8.526, 3.364, 23.347], [-0.229, 0.778, 22.248], [5.028, 4.614, 21.762], [-0.224, 2.212, 23.776], [1.178, 9.204, 15.018], [8.888, 7.498, 15.298], [5.208, 0.622, 18.02], [8.52, 8.607, 23.341], [6.834, 5.063, 18.664], [3.267, 9.896, 23.716], [6.771, 7.455, 23.769], [0.112, 8.575, 19.829], [-0.29, 6.114, 20.052], [3.245, 6.118, 20.042], [8.304, 3.719, 19.031], [6.772, 6.023, 22.242], [8.641, 7.741, 19.593], [6.736, 8.808, 19.562], [9.787, 4.415, 16.406], [4.93, 7.787, 19.655], [0.068, 2.803, 18.598], [-0.35, 8.598, 16.301], [3.269, 7.457, 23.768], [3.272, 4.652, 23.714], [-0.496, 4.792, 18.363], [7.354, 8.634, 14.667], [-0.233, 9.898, 23.713], [3.27, 6.026, 22.242], [3.509, 4.803, 18.339], [0.214, 0.629, 13.033], [6.776, 2.21, 23.783], [3.272, 0.778, 22.254], [-0.227, 4.653, 23.71], [4.856, 1.775, 19.52], [5.026, 9.865, 21.764], [1.522, 7.145, 21.944], [5.026, 3.361, 23.349], [1.524, 1.893, 21.96], [-0.208, 0.751, 20.147], [5.021, 7.139, 21.952], [8.714, 8.891, 17.823], [1.519, 9.868, 21.758], [8.524, 4.618, 21.759], [1.525, 3.364, 23.344], [5.025, 1.889, 21.967], [1.495, 10.117, 19.696], [6.771, 1.284, 20.139], [8.522, 1.893, 21.963], [6.773, 0.776, 22.255], [8.52, 6.244, 18.229], [0.685, 8.435, 12.368], [5.286, 3.635, 18.864], [1.521, 8.609, 23.338], [6.524, 5.328, 16.677], [6.85, 9.924, 17.807], [-0.229, 6.028, 22.237], [6.776, 4.651, 23.717], [8.516, 9.868, 21.762], [8.69, 1.805, 19.518], [1.455, 7.047, 19.364], [-0.228, 7.457, 23.764], [0.702, 4.263, 14.231], [3.014, 2.777, 18.218], [4.119, 3.36, 14.029], [5.858, 7.317, 15.008], [0.812, 7.57, 17.506], [6.866, 6.402, 20.175], [9.233, 0.898, 13.916], [7.774, 5.193, 14.276], [9.348, 2.424, 14.788], [5.248, 8.243, 17.511], [6.763, 2.277, 16.055], [3.718, 9.939, 16.109], [5.282, 6.64, 16.542], [1.233, 9.738, 13.381], [10.449, 3.243, 11.936], [5.075, 6.145, 18.547], [1.422, 0.376, 17.819], [1.452, 2.115, 17.756]]}, "run_times": ["melt and quench of 2 cells with the learned potential PET-MAD, 64 runs (162 atoms): 2,270 to 5,699 s each on 4 vCPUs (AMD EPYC, Intel Xeon).", "r²SCAN relaxation, 128 runs (162 atoms): 89 to 699 s each on 16 vCPUs (AMD EPYC, Intel Xeon).", "HSE06 single point, 4 runs (162 atoms): 408 to 1,136 s each on 16 vCPUs (AMD EPYC, Intel Xeon)."]}